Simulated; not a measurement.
{"film": "amorphous In–Ga–Zn oxide (In:Ga:Zn = 1:3:6)", "defect": "one H in an oxygen vacancy", "method": "Plane-wave PAW DFT in VASP 6.6.1, with the potentials In_d, Ga_d_GW, Zn, O and H, at 450 eV, in a periodic amorphous cell of about 72 metal atoms, made self-consistent at the one k-point (¼, ¼, ¼). Each run begins with a rough one in PBEsol, which in a charged cell gives a BRMIX warning, as it starts from neutral atoms. Every run is a single point at a structure that r²SCAN relaxed in our DFT code, in a cell that a learned potential had quenched. A defect's structure is a minimum from a search about one site. It needn't be the lowest there, nor its charge the stable one. The cell has one defect for about 100 O, and a uniform background cancels any charge. Its O are matched to the perfect film's by the least movement, which also names any vacant site, and a distance from the defect is from the nearest of that site and its H. r²SCAN and LAK are meta-GGAs, and HSE06 is a screened hybrid. A quadrupole coupling, as NMR sees it, is C_Q = eQV_zz/h, where V_zz is the largest principal value in size of the electric field gradient at the nucleus, with the atoms at rest and no spin. η is that tensor's asymmetry, from 0 to 1, and near 1 the sign of C_Q means little. Q is 2.85783 for ²H, −25.58 for ¹⁷O, 772 for ¹¹⁵In, 107 for ⁷¹Ga and 122 for ⁶⁷Zn, in mb (Pyykkö, Mol. Phys. 116, 1328, 2018), the last good to 8%. The cores are frozen, so their polarisation is left out. The atoms described are any H, any hydroxyl's O, the nearest metal to any H on metal and, where electrons are trapped, the nearby metal or pair of metals whose spheres gain most s electrons in r²SCAN. Beside an H, those must also match the metals that hold the electrons in our DFT code. If that leaves no O or no metal, the most changed one is added, which is that within 4 Å whose 1s level the defect moves most, up or down. In, Ga and Zn count as bonded to O within 2.65, 2.35 and 2.5 Å, and to H within 2.45, 2.2 and 2.25, and H to O within 1.3.", "film's_making": "The film is modelled by 8 cubic, periodic and stoichiometric cells of 154 atoms, with no surface and no hydrogen of their own. A learned potential cooled each from a melt, at 10 K/ps from 1,900 to 700 K, at no pressure. r²SCAN relaxed the cells to zero pressure, though a cube keeps a shear stress of about 1 GPa, and aged them: it put a vacancy (neutral, and +2) or a proton at each O, or a hydride beside each metal atom, relaxed, undid that and relaxed again, and kept any form that was over 0.04 eV lower with no O–O or metal–metal bond. A wider search can still find lower ones. A sputtered or ALD film isn't made so, and its structure may differ.", "known_errors": "Against PySCF's r²SCAN with all electrons in 11 small molecules, the gradients at In, Ga and Zn were on average 10 to 12% too small with the usual potentials, and 2 to 4% with semicore ones, which free the next s and p shells. With either they were about 4% too small at O, and 3% too large at H. In four cells of amorphous InGaZnO₄, semicore potentials raised In's by 10%, Ga's by 9% and Zn's by 4%. No value here is corrected for that. In five defects' cells with the usual potentials, a cutoff of 600 eV or four k-points moved an element's in r²SCAN by under 1% on average. No larger cell was tried, and no second code has repeated a film.", "lab_check": "Against seven measured couplings of Zn, Ga and O in crystalline oxides and hydroxides, r²SCAN's median miss was 20%, which misses our bar of 15%, LAK's 20% and HSE06's 18%. r²SCAN's were 20 to 26% too small at three Ga, 43% at the one Zn, and up to 17% too large at three O. With semicore potentials, which we tried afterwards, its median miss was 18%. We found none at In or H, or in a film.", "series": "Quadrupole couplings: single H atoms in oxygen vacancies in amorphous In–Ga–Zn oxide (In:Ga:Zn = 1:3:6)", "cell": {"name": "cell 2, site 146", "atoms_with_no_defect": "In7 Ga21 Zn42 O84", "side_Å": 12.38, "film's_density_g/cm³": 5.44}, "charge": "+1", "hydrogen_is": "H on metal", "metals_about_the_vacant_site_in_the_perfect_film": "GaZn2", "atoms_within_4_Å_of_the_defect_or_described_below,_by_their_numbers_in_this_cell,_xyz_in_Å": "the vacant site: -0.16 0.06 0.26; H 153: 0.00 0.00 0.00; Ga 8: 0.61 1.16 -0.97; Zn 64: 0.27 -1.71 -0.08; Zn 48: -0.60 -0.42 2.51; Zn 57: -1.17 2.32 1.19; O 144: 0.89 2.16 1.57; O 110: -2.24 -0.69 -1.39; O 136: 0.02 -2.08 1.94; O 99: 2.44 1.10 -0.95; O 141: 0.24 0.79 -2.76; O 113: 2.23 -1.82 0.41; O 101: -1.74 1.04 2.54; O 116: -0.07 2.85 -0.87; O 71: -0.52 -2.96 -1.23; Ga 26: -3.29 0.51 -0.55; O 103: -2.61 2.18 -0.23; In 1: 3.55 0.02 0.44; Zn 39: -1.73 -0.01 -3.18; O 90: -2.50 -2.56 1.15; Ga 24: 1.84 1.52 3.00; O 93: 0.60 0.40 3.85; Zn 53: 1.32 -0.91 -3.38; Ga 11: 1.83 -2.65 2.05; In 0: -2.64 -2.76 -0.92; O 98: 3.11 0.34 2.42", "nuclei": [{"nucleus": "²H of atom 153", "is": "an H on metal", "neighbours_(and_how_many_O_each_metal_has)": "Ga at 1.63 Å (3 O), Zn at 1.74 Å (3 O); nearest O at 2.73 and 2.82 Å", "C_Q_MHz": {"r²SCAN": 0.077, "LAK": 0.079, "HSE06": 0.079}, "η": {"r²SCAN": 0.37, "LAK": 0.37, "HSE06": 0.38}}, {"nucleus": "¹⁷O of atom 136", "is": "the most changed O within 4 Å", "neighbours_(and_how_many_O_each_metal_has)": "Zn at 1.86 Å (3 O), Ga at 1.90 Å (4 O), Zn at 1.99 Å (4 O), Zn at 2.07 Å (3 O)", "from_the_defect_Å": 2.73, "in_the_perfect_film": "Ga at 1.87 Å (4 O), Zn at 1.92 Å (3 O), Zn at 1.95 Å (4 O), Zn at 2.14 Å (4 O)", "moved_from_there_Å": 0.09, "in_the_perfect_film_in_r²SCAN": {"C_Q_MHz": 2.27, "η": 0.03}, "C_Q_MHz": {"r²SCAN": -1.82, "LAK": 1.73, "HSE06": -1.9}, "η": {"r²SCAN": 0.99, "LAK": 0.99, "HSE06": 0.98}}, {"nucleus": "⁷¹Ga of atom 8", "is": "the nearest metal to an H on metal", "neighbours": "O at 1.83, 1.83 and 1.86 Å; H at 1.63 Å; nearest metal Zn at 3.02 Å", "from_the_defect_Å": 1.63, "in_the_perfect_film": "O at 1.79, 1.84, 1.84 and 1.88 Å; nearest metal Zn at 2.94 Å", "moved_from_there_Å": 0.05, "in_the_perfect_film_in_r²SCAN": {"C_Q_MHz": -13.3, "η": 0.94}, "C_Q_MHz": {"r²SCAN": -7.7, "LAK": -7.7, "HSE06": -8.0}, "η": {"r²SCAN": 0.4, "LAK": 0.4, "HSE06": 0.3}}], "other_atoms_within_4_Å": {"columns": "the atom (and its neighbours), its distance from the defect in Å, C_Q in MHz in the perfect film in r²SCAN, the same here in r²SCAN, LAK and HSE06, and η here in r²SCAN", "rows": ["Zn 64 (3 O and 1 H, was 4 O) 1.74 -31.0 -27.2 -27.4 -28.3 0.22", "Zn 48 (3 O, was 4 O) 2.35 29.4 51.6 52.2 52.5 0.64", "Zn 57 (5 O) 2.65 18.4 23.7 24.2 23.7 0.57", "O 144 (GaZn2) 2.69 3.76 3.81 3.58 3.99 0.68", "O 110 (InGaZn) 2.73 5.24 4.35 4.13 4.46 0.50", "O 99 (InGa2) 2.84 4.99 5.13 4.75 5.40 0.21", "O 141 (GaZn3) 2.88 -2.08 -2.23 -2.21 -2.29 0.75", "O 113 (InGaZn2) 2.91 -2.24 -2.12 -2.05 -2.20 0.91", "O 101 (Zn4) 2.95 1.63 2.39 2.31 2.44 0.83", "O 116 (InGa2Zn) 2.99 3.38 3.76 3.64 3.87 0.73", "O 71 (InZn2) 3.24 3.59 4.06 3.86 4.22 0.37", "Ga 26 (4 O) 3.27 30.2 25.3 25.4 26.4 0.27", "O 103 (Ga2Zn2) 3.27 -3.05 3.04 2.89 3.13 0.87", "In 1 (5 O) 3.58 178 205 201 216 0.67", "Zn 39 (5 O) 3.62 3.7 -2.9 -3.0 -2.9 0.84", "O 90 (InGaZn) 3.62 5.27 5.10 4.80 5.31 0.31", "Ga 24 (4 O) 3.69 -9.8 -7.4 -7.4 -7.7 0.80", "O 93 (GaZn3) 3.69 -1.41 1.94 1.84 2.02 0.93", "Zn 53 (4 O) 3.74 37.5 37.8 38.6 38.0 0.55", "Ga 11 (4 O) 3.81 -19.3 -22.2 -22.3 -23.5 0.87", "In 0 (5 O) 3.93 154 161 160 170 0.36", "O 98 (InGaZn) 3.93 5.47 5.33 5.01 5.52 0.46"]}, "run_times": ["r²SCAN ground state, with core levels and field gradients, in VASP, 2 runs (154 atoms): 357 to 362 s each on 16 vCPUs (AMD EPYC, Intel Xeon).", "LAK ground state, with core levels and field gradients, in VASP (154 atoms): 514 s on 16 vCPUs (Intel Xeon).", "HSE06 ground state, with core levels and field gradients, in VASP (154 atoms): 2,467 s on 16 vCPUs (AMD EPYC)."]}